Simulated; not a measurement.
{"formula": "ZnZr8N4", "space_group": "I4/m", "property": "orbital make-up of the electronic states", "method": {"name": "r²SCAN, with Löwdin's projections of the states", "program": "our DFT code", "known_error": "In our tests on 61 crystals, our DFT code and VASP agreed within 0.05 eV on a centre and 1 point on a share nine times in ten, but another choice of orbitals often changes a share by 10 to 60% of itself, and typically moves a centre by 0.1 eV, or by 0.3 for an early metal's d and 0.7 for a metal's p."}, "notes": ["Our DFT code projects the states on free atoms' orbitals, made orthogonal by Löwdin's method, and our own script averages over energy, so counts and shares are approximate.", "A shell's centre is the mean energy of the middle 80% of its filled states, over all its element's atoms, and its marks are the means around their 10% and 90% points. Its count includes its share of the bonds, so a formally empty shell has one too.", "What a shell has below the lowest energy that is counted, as in the 2s bands of N, O and F, is left out, so its count can be short.", "In our tests against measurement (in arXiv:1505.05245 and arXiv:2007.11150), r²SCAN put the d states of Zn and Cd 1.6 to 3.2 eV too high.", "Energies are from the Fermi level, and states are counted down to −12 eV, or −17 for Zn 3d. A shell may have gaps between its marks, so its centre is a mean and needn't be a level. Weight in a distant band can pull a mark far out, and the centre too.", "Densities of states are of both spins, and are converged to about 5%, except beside narrow peaks and in dips. Those at the Fermi level are averaged over about 0.1 eV, so beside a steep edge they take in its tail.", "The rest of the states lies in shells that aren't named, such as most elements' outer s, or in no orbital, as between the atoms. Most metals' empty p shells aren't projected on, so their neighbours' counts and shares take in part of that weight."], "structure": {"cell": {"a": 11.313, "c": 3.293}, "sites": [["Zn", "2a", 0, 0, 0], ["Zr", "8h", 0.0413, 0.3397, 0], ["Zr", "8h", 0.3177, 0.355, 0], ["N", "8h", 0.1545, 0.6833, 0]], "relaxed_in": "r²SCAN", "starting_structure": "a calculated one from the Alexandria database"}, "values": {"filled_shells": {"Zn 3d": {"electrons_per_atom": 9.9, "centre_eV": -6.85, "lower_mark_eV": -6.9, "upper_mark_eV": -6.8}, "Zr 4d": {"electrons_per_atom": 2.8, "centre_eV": -2.26, "lower_mark_eV": -5.6, "upper_mark_eV": -0.4}, "N 2p": {"electrons_per_atom": 4.0, "centre_eV": -5.05, "lower_mark_eV": -6.1, "upper_mark_eV": -3.8}}, "states_at_the_fermi_level_per_eV_per_atom": 0.59, "mean_states_per_eV_per_atom_in_ranges_from_the_fermi_level": {"−1.5 to 0 eV": 0.67, "−0.3 to 0 eV": 0.58, "0 to 0.3 eV": 0.47, "0 to 1.5 eV": 0.5}, "shares_at_the_fermi_level_percent": {"Zr 4d": 84, "N 2p": 5, "the rest": 10}, "states_at_the_fermi_level_per_eV_per_atom_of_its_element": {"Zn 3d": 0.017, "Zr 4d": 0.81, "N 2p": 0.11}}, "ground_state": {"method": "r²SCAN", "program": "our DFT code", "energy_above_hull_meV_per_atom": 75, "magnetic_order": "none"}, "notes_on_the_results": {"notes": ["Within 1.5 eV of the Fermi level the density of states, per eV and atom and averaged over about 0.1 eV, is highest (0.81) at −1.35 eV. It stays above half of that from −2.03 to +0.23 eV, which reaches beyond those 1.5 eV. Within 1.5 eV of the Fermi level it is lowest (0.37) at +0.25 eV."]}, "run_times": {"this_property": ["Our DFT code, r²SCAN single point with density of states (13 atoms, 11×11×11 k-mesh, 21×21×21 k-mesh for the density of states): 2.4 min on 16 vCPUs (AMD EPYC)."]}}